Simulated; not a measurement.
{"material": "amorphous Hf₈₂La₁₂Y₆ oxide", "family": "amorphous high-κ oxides", "design": {"base": "Hf", "second": "La", "second_percent": 12, "third": "Y", "third_percent": 6, "fourth": null, "fourth_percent": 0, "nitrogen": 0}, "nominal_atomic_percent": {"Hf": 28.18, "La": 4.12, "O": 65.64, "Y": 2.06}, "method": "One cell of this glass, which learned potentials quenched from the melt and DFT then relaxed. One cell's values scatter about the glass's. Springs kept the hot anions from pairing. So fast a quench leaves more disorder than a real glass has, and the composition may really crystallise or unmix. VASP then calculated the cells in r²SCAN+rVV10 at one k-point, without spin. A cell counts as relaxed if no force is over 0.15 eV/Å. A learned potential proposes how the ions follow a strain or a field, and directions in which it slides are pinned. That can leave one cell's modulus a fifth too high. The moduli are Voigt's averages, an upper bound. Neighbours are counted within 1.32 times the cation's usual distance to its three nearest anions, and their means are over the cations. The mean bond length averages each kind of bond's median. The formation energy is from the elements' crystals and molecules, whose runs had their own cutoff and k-meshes, with no correction. The electrons' responses are plain r²SCAN's. The spectrum is of independent electrons on a finer mesh, with the empty bands raised by HSE06's shift. Tauc's line is fitted where α is 30,000 to 200,000 per cm, and no gap is given where it ends well below the cells' lowest transitions. The index is at 633 nm, from ε∞ in a finite field, with that spectrum's dispersion.", "check_against_measurements": {"summary": "Against measurements on dense films and bulk glasses of oxides and oxynitrides, this method's mean error, and its root-mean-square error in a change, were: density 1% low and 5% (45 cases); Young's modulus 18% low and 21% (29 cases); index 1% high and 3% (34 cases); dielectric constant κ 3% low and 37% (76 cases); Tauc gap 13% low and 23% (31 cases, and 1 with no value). Over amorphous materials of all sorts, they were 1% high and 2% for 50 bond lengths, and 1% high and 13% for 53 coordination numbers. No formation energy or thermal conductivity was compared.", "properties": {"density": {"bar": "met", "least_change_taken_as_resolved": "12%"}, "Young's modulus": {"bar": "missed, with an error in a change of 21% (23% among films), against a bar of 11% and 64% for predicting no change", "least_change_taken_as_resolved": "26%"}, "refractive index": {"bar": "missed, with an error in a change of 4.1% among films, against a bar of 3.5% and 19% for predicting no change", "least_change_taken_as_resolved": "7%"}, "dielectric constant κ": {"bar": "missed, with an error in a change of 37% (45% among films), against a bar of 15% and 90% for predicting no change", "least_change_taken_as_resolved": "57%"}, "Tauc gap": {"bar": "missed, with an error in a change of 23%, against a bar of 9% and 39% for predicting no change", "least_change_taken_as_resolved": "26%"}, "mean bond length": {"bar": "missed, with an error in a change of 2.7% among films, against a bar of 2% and 22% for predicting no change", "least_change_taken_as_resolved": "4%"}, "mean coordination number": {"bar": "missed, with an error in a change of 13% (15% among films), against a bar of 10% and 69% for predicting no change", "least_change_taken_as_resolved": "17%"}}}, "atoms_in_the_cell": {"Hf": 28, "La": 4, "O": 65, "Y": 2}, "density_g_per_cm3": 8.63, "youngs_modulus_gpa": 125.499, "mean_coordination": 6.588, "mean_bond_length_angstrom": 2.17, "formation_energy_ev_per_atom": -3.748, "static_dielectric_constant": 17.858, "refractive_index": 2.052, "tauc_gap_ev": 5.47, "bulk_modulus_gpa": 117.4, "shear_modulus_gpa": 47.472, "electronic_dielectric_constant": 4.095, "hse06_gap_between_levels_at_gamma_ev": 5.487, "failures": [], "structure_from_the_learned_potential": {"cubic_cell_side_angstrom": 10.945, "positions_angstrom": {"Hf": [[10.069, 0.629, 10.218], [6.993, 6.298, 8.04], [6.091, 2.905, 6.607], [6.92, 1.719, 3.791], [7.75, 4.945, 4.635], [0.447, 3.418, 8.882], [3.493, 8.125, 1.373], [2.538, 10.059, 4.391], [6.127, 8.498, 5.097], [6.756, 7.001, 2.421], [7.886, 10.077, 2.013], [5.072, 3.829, 2.234], [3.558, 5.13, 7.327], [9.411, 9.692, 4.926], [10.019, 2.682, 6.088], [0.063, 4.359, 3.422], [5.021, 5.386, 10.345], [8.074, 9.139, 7.795], [3.715, 2.483, 9.349], [5.321, 0.853, 1.071], [2.295, 1.786, 1.334], [3.189, 6.293, 3.884], [6.862, 1.065, 9.074], [2.236, 10.414, 9.954], [2.964, 7.611, 8.998], [1.687, 4.895, 0.499], [0.704, 10.715, 7.06], [5.925, 9.046, 10.306]], "La": [[10.536, 1.051, 2.881], [10.799, 6.608, 6.516], [0.094, 7.645, 2.765], [8.95, 4.43, 0.575]], "O": [[0.699, 2.906, 4.778], [9.922, 9.62, 2.828], [7.014, 5.306, 9.795], [1.181, 5.991, 4.241], [6.289, 3.806, 3.918], [5.526, 1.508, 5.189], [5.103, 1.579, 7.907], [0.109, 4.97, 10.155], [10.426, 4.239, 7.363], [5.67, 2.06, 10.344], [0.392, 10.427, 9.16], [8.637, 10.823, 9.042], [4.16, 3.601, 6.134], [3.819, 6.341, 5.697], [8.282, 5.725, 2.696], [10.338, 0.638, 5.455], [4.108, 9.416, 9.324], [7.601, 9.797, 5.876], [6.56, 2.421, 1.856], [0.975, 0.433, 0.551], [2.517, 0.542, 5.906], [4.483, 9.817, 1.062], [2.029, 0.643, 3.153], [6.612, 6.597, 4.508], [3.975, 3.872, 0.439], [9.608, 3.188, 2.522], [7.255, 8.375, 1.032], [4.831, 7.381, 0.001], [8.769, 7.067, 7.544], [10.891, 5.506, 1.693], [6.369, 7.934, 6.935], [4.06, 1.963, 2.445], [2.557, 6.282, 1.75], [7.482, 8.721, 3.538], [9.985, 9.43, 6.986], [6.271, 10.219, 8.37], [4.836, 4.093, 8.675], [6.789, 10.762, 0.082], [1.985, 6.474, 7.661], [9.183, 0.359, 0.999], [2.116, 8.464, 10.759], [4.768, 7.439, 2.952], [3.64, 4.399, 3.538], [7.623, 2.338, 7.825], [7.287, 8.012, 9.342], [9.736, 4.742, 4.982], [2.327, 3.624, 8.105], [9.834, 7.714, 4.726], [1.82, 2.91, 10.521], [9.868, 2.581, 10.154], [0.88, 9.489, 5.208], [10.931, 1.685, 7.707], [4.731, 6.569, 8.447], [2.875, 5.815, 10.062], [2.684, 0.858, 8.545], [6.206, 0.043, 2.734], [6.896, 4.863, 6.578], [8.458, 0.426, 3.709], [5.974, 5.377, 1.327], [3.519, 0.944, 10.91], [8.071, 2.74, 5.288], [4.339, 9.49, 5.249], [1.465, 3.402, 2.151], [2.169, 9.28, 7.873], [2.365, 8.491, 3.09]], "Y": [[4.183, 10.571, 7.313], [3.049, 2.43, 4.7]]}}, "structure_relaxed_by_dft": {"cubic_cell_side_angstrom": 10.922, "positions_angstrom": {"Hf": [[10.063, 0.627, 10.169], [6.958, 6.287, 8.025], [6.07, 2.903, 6.576], [6.91, 1.708, 3.781], [7.74, 4.917, 4.62], [0.444, 3.415, 8.871], [3.503, 8.118, 1.372], [2.523, 10.045, 4.391], [6.086, 8.46, 5.079], [6.756, 6.996, 2.437], [7.872, 10.06, 1.99], [5.055, 3.834, 2.255], [3.556, 5.119, 7.318], [9.369, 9.675, 4.903], [9.983, 2.658, 6.097], [0.074, 4.357, 3.438], [5.009, 5.357, 10.34], [8.05, 9.116, 7.767], [3.705, 2.471, 9.307], [5.319, 0.877, 1.053], [2.303, 1.798, 1.318], [3.187, 6.31, 3.891], [6.856, 1.068, 9.045], [2.235, 10.389, 9.939], [2.97, 7.594, 8.992], [1.69, 4.89, 0.514], [0.703, 10.679, 7.051], [5.918, 9.03, 10.276]], "La": [[10.522, 1.054, 2.86], [10.776, 6.616, 6.504], [0.115, 7.641, 2.766], [8.922, 4.417, 0.566]], "O": [[0.703, 2.885, 4.776], [9.901, 9.599, 2.8], [7.003, 5.285, 9.795], [1.186, 5.985, 4.266], [6.248, 3.777, 3.947], [5.513, 1.482, 5.18], [5.098, 1.573, 7.891], [0.107, 4.966, 10.146], [10.428, 4.235, 7.34], [5.668, 2.081, 10.311], [0.39, 10.365, 9.133], [8.619, 10.795, 9.009], [4.147, 3.588, 6.119], [3.852, 6.343, 5.694], [8.256, 5.686, 2.683], [10.308, 0.642, 5.447], [4.097, 9.401, 9.305], [7.565, 9.761, 5.861], [6.551, 2.443, 1.848], [0.969, 0.453, 0.528], [2.494, 0.536, 5.899], [4.479, 9.811, 1.042], [2.026, 0.629, 3.125], [6.62, 6.572, 4.505], [3.952, 3.848, 0.45], [9.581, 3.18, 2.55], [7.225, 8.358, 1.019], [4.795, 7.367, 10.895], [8.729, 7.055, 7.504], [10.878, 5.508, 1.71], [6.315, 7.92, 6.929], [4.057, 1.969, 2.439], [2.579, 6.272, 1.752], [7.453, 8.718, 3.526], [9.957, 9.404, 6.962], [6.256, 10.187, 8.364], [4.838, 4.079, 8.646], [6.777, 10.753, 0.068], [1.993, 6.461, 7.642], [9.163, 0.355, 0.967], [2.111, 8.447, 10.749], [4.78, 7.454, 2.975], [3.627, 4.414, 3.547], [7.634, 2.319, 7.771], [7.278, 7.986, 9.326], [9.721, 4.724, 4.988], [2.331, 3.606, 8.087], [9.786, 7.692, 4.694], [1.811, 2.913, 10.493], [9.823, 2.586, 10.135], [0.868, 9.446, 5.196], [10.891, 1.665, 7.734], [4.733, 6.541, 8.44], [2.877, 5.781, 10.036], [2.661, 0.85, 8.519], [6.197, 0.057, 2.71], [6.886, 4.848, 6.565], [8.439, 0.399, 3.698], [5.919, 5.399, 1.348], [3.521, 0.952, 10.873], [8.061, 2.733, 5.256], [4.318, 9.475, 5.236], [1.467, 3.402, 2.159], [2.177, 9.259, 7.85], [2.38, 8.461, 3.099]], "Y": [[4.183, 10.534, 7.289], [3.029, 2.423, 4.685]]}}, "run_times": ["melt and quench on the learned potential PET-MAD-S 1.6 (with VASP's single points, to correct its pressure), 6 runs (99 atoms): 5,638 to 8,341 s each on 4 vCPUs (AMD EPYC).", "r²SCAN+rVV10 relaxation in VASP, 6 runs (99 atoms): 360 to 2,851 s each on 16 vCPUs (AMD EPYC, Intel Xeon).", "r²SCAN response to a field in VASP, 4 runs (99 atoms): 1,597 to 3,383 s each on 16 vCPUs (AMD EPYC, Intel Xeon).", "r²SCAN+rVV10 force constants in VASP, 4 runs (99 atoms): 733 to 2,296 s each on 16 vCPUs (AMD EPYC, Intel Xeon).", "r²SCAN+rVV10 elastic constants in VASP, 6 runs (99 atoms): 1,496 to 3,519 s each on 16 vCPUs (AMD EPYC, Intel Xeon).", "HSE06 levels in VASP, 4 runs (99 atoms): 277 to 337 s each on 16 vCPUs (AMD EPYC, Intel Xeon).", "r²SCAN optical spectrum in VASP, 4 runs (99 atoms): 830 to 1,580 s each on 16 vCPUs (AMD EPYC)."]}